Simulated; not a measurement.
{"formula": "Ge2P2S6", "space_group": "Pc", "property": "point defect", "of": {"defect": "Cl on S's site", "site": ["S", "2a", 0.4757, 0.4519, 0.276]}, "method": {"name": "DD-RSH-CAM supercell at one k-point, with the atoms held where r²SCAN+rVV10 left them after a search in PBEsol, and corrected for its size", "program": "VASP 6.6.1, with our DFT code for the band gap and the permittivities, and pydefect 0.10.1 for the correction", "known_error": "Seventeen donors' levels were 0.19 eV from measured ones on average, but the six deeper than 0.1 eV were 0.4 off and the worst 1.7."}, "notes": ["VASP then ran DD-RSH-CAM on four of the defect's structures and on the perfect cell, with the atoms held. Those are the states that were stable in r²SCAN or might become so, and the hybrid hasn't tested any other charge. The valence-band top is the perfect cell's highest level, moved by r²SCAN's step from its k-point to the true top, and the gap of 3.2 eV is DD-RSH-CAM's by our DFT code. DD-RSH-CAM's share of exact exchange falls from 100% at short range to 16% at long range, which is the inverse of the crystal's electronic permittivity, and is half way between at 0.4 Å.", "Only the nearest neighbours are listed, so longer bonds may be left out.", "The remaining notes are on the crystal's structure and ground state.", "The gap in r²SCAN+rVV10 is typically 20 to 30% too narrow, by our tests."], "values": {"host_band_gap_eV": 3.21, "stable_charges": [1, -1], "transition_levels": [{"charges": "+1/-1", "above_valence_band_eV": 1.57, "below_conduction_band_eV": 1.63}]}, "structure": {"cell": {"a": 6.398, "b": 7.442, "c": 11.456, "beta": 123.29}, "sites": [["Ge", "2a", 0, 0.0947, 0], ["Ge", "2a", 0.4294, 0.3554, 0.4645], ["P", "2a", 0.8321, 0.1365, 0.2346], ["P", "2a", 0.8292, 0.3556, 0.3659], ["S", "2a", 0.0524, 0.4567, 0.8591], ["S", "2a", 0.2018, 0.0715, 0.3388], ["S", "2a", 0.4757, 0.4519, 0.276], ["S", "2a", 0.649, 0.0689, 0.7574], ["S", "2a", 0.6759, 0.2262, 0.0384], ["S", "2a", 0.9667, 0.2328, 0.5529]], "relaxed_in": "r²SCAN+rVV10", "starting_structure": "a guess, made by putting other elements into another crystal's structure, and relaxing or resizing it with learned potentials"}, "ground_state": {"method": "r²SCAN+rVV10", "program": "our DFT code", "energy_above_hull_meV_per_atom": 19, "magnetic_order": "none"}, "notes_on_the_results": {"notes": ["Charges from +1 to −1 were calculated, in a supercell of 60 atoms whose images lie 9.8 Å apart. There, at one mean-value k-point, away from Γ, VASP relaxed 13 defect structures with PBEsol, and then, with r²SCAN+rVV10, the best at each charge that the defect held. A relaxation stops, often at its first step in the second functional, once it is predicted to gain under 4 meV more in the first or 8 meV in the second, and that gain is counted. One that runs out of steps may have up to 50 meV left. The size correction (after Kumagai and Oba) uses a static permittivity of 9 to 21 by axis. Of three sites it is on the one that is lowest at a charge of +1, by 0.05 and 0.14 eV in PBEsol. Its other charges were started only there, and on another site its levels may differ. Of the six sites that S has, only three were calculated.", "As the Fermi level rises through the gap, the defect's charge goes from +1 to −1. (+1/−1) lies 1.57 eV above the valence-band top and 1.63 eV below the conduction-band bottom. It takes more than one electron at once (negative U), and there the charge 0 lies 0.46 eV higher.", "Counting from the valence-band top, the study from r²SCAN+rVV10's energies, in HSE06's gap of 2.9 eV, has (+1/−1) at 1.31 eV. That puts (+1/−1) 1.58 eV below HSE06's conduction-band bottom.", "At a charge of +1, it has 1 P at 2.03 Å, where S had 1 P at 2.03 Å and 1 Ge at 2.44 Å (of which 1 Ge is now 3.56 Å away), and one Ge atom has moved 1.0 Å away from the defect's site. At a charge of −1, it has 1 Ge at 2.30 Å, where S had 1 P at 2.03 Å and 1 Ge at 2.44 Å (of which 1 P is now 3.13 Å away), and lies 1.1 Å off the site."]}, "run_times": {"this_property": ["Our DFT code, r²SCAN DFPT permittivity and Born charges with their ground state (20 atoms, 36 k-points, further k-points of its own for the field's response): 48 s on 16 vCPUs (Intel Xeon).", "Our DFT code, RPA@r²SCAN dielectric matrix at one q-point with its ground state (20 atoms, 2 k-points, 1,902 empty bands, 150 eV screening cutoff): 56 s on 16 vCPUs (AMD EPYC).", "Our DFT code, DD-RSH-CAM single point (20 atoms, 24 k-points): 3.1 min on 16 vCPUs (AMD EPYC).", "Our DFT code, DD-RSH-CAM's screened stand-in single point with band energies (20 atoms, 24 k-points, bands at 3 k-points): 6.8 min on 16 vCPUs (Intel Xeon).", "Our DFT code, r²SCAN single point (20 atoms, 24 k-points): 17 s on 4 vCPUs (AMD EPYC).", "Our DFT code, r²SCAN single point (20 atoms, 90 k-points): 13 s on 16 vCPUs (AMD EPYC).", "Our DFT code, r²SCAN single point with band energies, 2 runs (20 atoms, 24 k-points): 14 s (bands at 33 k-points) and 28 s (bands at 75 k-points) on 16 vCPUs (AMD EPYC).", "Our DFT code, r²SCAN single point with band energies (20 atoms, 24 k-points, bands at 9 k-points): 22 s on 4 vCPUs (AMD EPYC).", "Our DFT code, HSE06 single point with band energies (20 atoms, 24 k-points, bands at 3 k-points): 5.4 min on 16 vCPUs (AMD EPYC).", "Our DFT code, r²SCAN single point with band energies (20 atoms, 54 k-points, bands at 4 k-points): 7 s on 16 vCPUs (AMD EPYC).", "Our DFT code, r²SCAN DFPT Γ-point phonons, permittivity and Born charges with their ground state (20 atoms, 36 k-points, further k-points of its own for the field's response): 91 s on 16 vCPUs (AMD EPYC).", "pydefect, finite-size charge corrections, 43 runs: 2 to 4 s each on 4 vCPUs (AMD EPYC), summing to 1.9 min.", "Its runs, timed or not, include those on the perfect crystal, and the semilocal search for the defect's structures."]}}